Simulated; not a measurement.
{"formula": "Cs2KCoF6", "space_group": "Immm", "property": "surface energy and band edges", "of": {"face": "(1 0 1)", "termination": "half a plane of K, with Cs at 1.29 Å beneath it as cut"}, "method": {"name": "r²SCAN+U (U = 2.3 eV on Co) on a slab", "program": "dft", "known_error": "Magnets with a gap are untested, and on ten faces of other crystals ionisation energies were on average 0.8 eV too low in r²SCAN and 0.4 eV off in HSE06, and up to 1.7 and 1.1 too low. No slab in those tests had a U."}, "notes": ["The slab was started in the crystal's magnetic order, and no other was tried at the face.", "The moments are sizes, for each element's outermost atoms, however deep those lie. Each is within a sphere whose radius is about 0.4 of its atom's shortest bond, so a change in that bond at the face changes the value by that alone.", "The cut leaves half of one plane on each side, and a face that ends in a whole plane can have very different values.", "The cut breaks 17.1 Cs–F (3.18 to 3.21 Å) and 8.5 K–F (2.57 Å) bonds per nm², for the two new faces together.", "The slab is bare and stoichiometric. A learned potential (PET-OMat) chose its cut and starting positions, from which r²SCAN+U relaxed it, with its middle held. A reconstruction may have been missed.", "The remaining notes are on the crystal's structure and ground state.", "In our tests on five chlorides and bromides, the gap in r²SCAN with a U was up to 1.5 eV too narrow. We have tested no fluoride, whose gap may be several eV too narrow.", "r²SCAN+U can choose the wrong magnetic order, or give one to a crystal that really has none.", "With a U, an order of the d orbitals can distort a crystal far more than it really does."], "caution": "Some of these results are doubtful; see the notes after them.", "values": {"surface_energy_J_per_m2": 0.37, "ionisation_energy_eV": 5.4, "electron_affinity_eV": 2.86, "gap_at_face_eV": 2.54, "tensile_surface_stress_averaged_over_directions_N_per_m": 0.3, "outer_atoms_move_out_from_slab_middle_A": {"K": -0.1}, "moment_within_spheres_of_topmost_atoms_μB": {"Co": 3.12}, "their_moment_within_spheres_in_the_crystal_μB": {"Co": 3.16}}, "structure": {"cell": {"a": 6.325, "b": 6.371, "c": 9.047}, "sites": [["Cs", "4i", 0, 0, 0.2508], ["K", "2b", 0, 0.5, 0.5], ["Co", "2d", 0.5, 0, 0.5], ["F", "4j", 0.5, 0, 0.2841], ["F", "8n", 0.211, 0.2843, 0]], "relaxed_in": "r²SCAN+U (U = 2.3 eV on Co)", "starting_structure": "a calculated one from the Materials Project", "slab": {"atoms": 80, "thickness_A": 20.7, "surface_cell": {"a": 6.37, "b": 11.04, "gamma": 90.0}}}, "ground_state": {"method": "r²SCAN+U", "program": "dft", "energy_above_hull_meV_per_atom": 0, "magnetic_order": "antiferromagnetic", "kind_of_order_is_decided_in_this_method": false}, "notes_on_the_results": {"notes": ["A calculation of the band edges in HSE06 failed, since the slab's spins changed in one of its runs.", "In the slab's middle, the orbitals that have a U started from the crystal's own filling. Near its faces they went on from a thinner slab's, which had started from that too. The free atoms were slightly shaken. Some or all of the outer Co ions ended in another filling than the crystal's. The outer ions' other fillings weren't searched, and one may lie lower.", "The remaining notes are on the crystal's structure and ground state.", "The crystal's structure is within 0.1 Å of space group Fm-3m.", "The crystal's relaxation began in space group Fm-3m with 10 atoms in the primitive cell, and didn't keep that symmetry.", "The magnetic order is undecided, since the lowest states are too close to rank with confidence."]}, "run_times": {"this_property": ["The learned potential PET-OMat, first guess at the structure, which DFT may not use (20 atoms): 13 s on 4 vCPUs (AMD EPYC).", "The learned potential PET-OMat, screening and relaxations of candidate slabs, 4 runs: from 91 s (at most 96 atoms, 1 face) to 5.3 min (at most 96 atoms, 9 faces) on 16 vCPUs (AMD EPYC), summing to 12 min.", "r²SCAN+U single point, 20 runs (spin-polarised): from 23 s (60 atoms, 2 k-points, cell with vacuum) to 11 min (100 atoms, 8 k-points, cell with vacuum) on 16 vCPUs, summing to 57 min.", "r²SCAN+U relaxation in a fixed cell, 13 runs (spin-polarised): from 48 s (20 atoms, 48 k-points, 5 steps) to 11 min (60 atoms, 6 k-points, cell with vacuum, 6 steps) on 16 vCPUs, summing to 66 min.", "r²SCAN+U single point with band energies, 5 runs (8 k-points, bands at 17 k-points, spin-polarised, cell with vacuum): from 4.4 min (80 atoms) to 10 min (100 atoms) on 16 vCPUs (Intel Xeon), summing to 40 min.", "r²SCAN+U single point with band energies (20 atoms, 24 k-points, bands at 1 k-point, spin-polarised): 28 s on 4 vCPUs (Intel Xeon).", "HSE06 single point with band energies (20 atoms, 24 k-points, bands at 1 k-point, spin-polarised): 1.9 min on 16 vCPUs (Intel Xeon).", "HSE06 single point, 4 runs (spin-polarised, cell with vacuum): from 2.4 h to 4.4 h (both of those: 60 atoms, 2 k-points) on 16 vCPUs, summing to 12 h.", "HSE06 single point, with its SCF unconverged, 2 runs (60 atoms, 2 k-points, spin-polarised, cell with vacuum): 18 to 19 min each on 16 vCPUs (Intel Xeon).", "HSE06 single point, unfinished (60 atoms, 2 k-points, spin-polarised, cell with vacuum): 5.0 h on 16 vCPUs (Intel Xeon).", "Together these used 336 vCPU-hours.", "These runs were for 5 cuts of its faces together."]}}